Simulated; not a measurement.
{"formula": "CoS2", "space_group": "Pnnm", "property": "plasma frequency and Fermi velocity", "method": {"name": "r²SCAN", "program": "The DFT code and BoltzTraP2 26.3.1", "known_error": "In our tests on 28 metals, its plasma frequencies missed the measured ones by 13% in the median and were mostly too high, most of all in the magnets Fe and FeSn, at 1.7 and 2.6 times the measured."}, "notes": ["BoltzTraP2 interpolated the bands from 2618 irreducible k-points. The sums over the Fermi surface are at 300 K, without spin–orbit coupling. The plasma frequency is Drude's, unscreened. All electrons are taken to have one mean free path λ, which isn't calculated. Correlations that make electrons heavier are left out.", "These are the figures of the magnetic order that is given, and can change much with that order.", "The remaining notes are on the crystal's structure and ground state.", "Without a U, r²SCAN can turn an insulating sulfide or selenide with moments into a metal, as r²SCAN did GaV₄S₈ in our tests, though most such metals had no gap in HSE06 either.", "r²SCAN can give a metal moments that are too large, or that the real one lacks, and can choose the wrong order."], "structure": {"cell": {"a": 4.521, "b": 5.491, "c": 3.478}, "sites": [["Co", "2a", 0, 0, 0], ["S", "4g", 0.1882, 0.3852, 0]], "relaxed_in": "r²SCAN", "starting_structure": "a calculated one from the Alexandria database"}, "values": {"plasma_frequency_eV": 3.27, "rms_fermi_velocity_1e5_m_per_s": 4.24, "resistivity_times_mean_free_path_1e-16_ohm_m2": 22.3, "lowest_plasma_frequency_eV": 3.03, "highest_plasma_frequency_eV": 3.61, "resistivity_times_mean_free_path_along_best_axis_1e-16_ohm_m2": 18.3, "resistivity_times_mean_free_path_along_worst_axis_1e-16_ohm_m2": 25.1, "spin_polarisation_of_current_percent": 100}, "ground_state": {"method": "r²SCAN", "program": "dft", "energy_above_hull_meV_per_atom": 0, "magnetic_order": "ferromagnetic"}, "notes_on_the_results": {"notes": ["The plasma frequency is 3.61 eV along a, 3.15 along c and 3.03 along b, with a root mean square of 3.27.", "The resistivity times λ is 18.3 × 10⁻¹⁶ Ω m² along a, 25.0 along c and 25.1 along b, with a harmonic mean of 22.3.", "The mean plasma frequency is 3.27 eV for the majority spin and 0.00 eV for the minority spin, which add in squares. In these sums the two spins have 0.33 and 0.00 states per eV and atom. With one relaxation time, the current's spin polarisation is 100%, in favour of the majority spin."]}, "run_times": {"this_property": ["r²SCAN single point with band energies, 9 runs (6 atoms, 980 k-points, spin-polarised): from 7 s (bands at 156 k-points) to 19 s (bands at 872 k-points) on 16 vCPUs (AMD EPYC), summing to 2.2 min.", "BoltzTraP2, band interpolation and Boltzmann transport, 4 runs (6 atoms, 4 bands): from 5 s (156 irreducible k-points) to 38 s (2,618 irreducible k-points) on 4 vCPUs (AMD EPYC), summing to 57 s.", "Together these used 39 vCPU-minutes."]}}